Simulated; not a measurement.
{"formula": "SiSeS", "space_group": "C2/m", "property": "point defect", "of": {"defect": "N on S's site"}, "method": {"name": "r²SCAN+rVV10 supercell at one k-point, searched from several starting structures in PBEsol, corrected for its size, and set against HSE06's band edges", "program": "VASP 6.6.1, with our DFT code for the band edges and the permittivity, and pydefect 0.10.1 for the correction", "known_error": "Twenty-four acceptors' levels were 0.26 eV from measured ones on average, and mostly too deep; formation energies were 0.5 eV off for Schottky and Frenkel pairs, nearly all in halides, and a like calculation of neutral oxygen vacancies was 0.8 eV off."}, "notes": ["Charges from +1 to −1 were calculated, in a supercell of 48 atoms whose images lie 11.4 Å apart. There, at one mean-value k-point, away from Γ, VASP relaxed eight defect structures with PBEsol, and then, with r²SCAN+rVV10, the best at each charge that the defect held. A relaxation stops, often at its first step in the second functional, once it is predicted to gain under 4 meV more in the first or 8 meV in the second, and that gain is counted. One that runs out of steps may have up to 50 meV left. The size correction (after Kumagai and Oba) uses a static permittivity of 3.7 to 8.4 by axis.", "Only the nearest neighbours are listed, so longer bonds may be left out.", "The remaining notes are on the crystal's structure and ground state.", "The gap in r²SCAN+rVV10 is typically 20 to 30% too narrow, by our tests."], "caution": "Some of these results are doubtful; see the notes after them.", "structure": {"cell": {"a": 11.296, "b": 5.684, "c": 5.688, "beta": 120.38}, "sites": [["Si", "4g", 0, 0.2439, 0], ["Se", "4i", 0.3734, 0, 0.6543], ["S", "4i", 0.1137, 0, 0.9046]], "relaxed_in": "r²SCAN+rVV10", "starting_structure": "a calculated one from the Open Quantum Materials Database"}, "values": {"stable_charges": null, "transition_levels": null, "formation_energy_with_fermi_level_at_valence_band_top_eV": null, "formation_energy_with_fermi_level_in_mid_gap_eV": null}, "ground_state": {"method": "r²SCAN+rVV10", "program": "our DFT code", "energy_above_hull_meV_per_atom": 15, "magnetic_order": "none"}, "notes_on_the_results": {"notes": ["The band edges are HSE06's, by our DFT code, 3.1 eV apart. Aligned by the mean electrostatic potential, HSE06's valence-band top lies 0.38 eV below r²SCAN+rVV10's, and its conduction-band bottom 0.28 eV above r²SCAN+rVV10's, whose gap is 2.49 eV with the supercell's settings. Unless it is said below, a deep level stays put while those edges move, so its depth changes by that edge's shift.", "The defect's levels aren't settled, since at a charge of +1 the whole cell rearranged. Started from the same rearrangement, the perfect supercell gains nothing that matters in PBEsol, so the rearrangement is the defect's own, and reaches too far for this cell.", "The study goes on without counting those runs of the defect, so none of the numbers below is settled. As the Fermi level rises through the gap, the defect's charge goes from 0 to −1. (0/−1) lies 1.35 eV above the valence-band top and 1.80 eV below the conduction-band bottom: its hole traps itself on and around one N (one with 2 Si neighbours). That comes from the closed shell's own orbital, counted from the band edge, which avoids the self-interaction that spreads such a carrier. This level moves with that edge, so HSE06's shift is no part of its depth. A missing state could only deepen the acceptor level.", "At a charge of −1, it has 2 Si at 1.69 Å, where S had 2 Si at 2.14 Å, and lies 0.5 Å off the site. At a charge of 0 the defect has the trapped hole. 61% of its orbital is on one N, with 28% on one S nearby. The N's 2 bonds to Si, of 1.69 Å, lengthen by 0.02 Å. The angle between those two bonds opens from 94° to 106°. Another bond of 2.47 Å, between two Si, lengthens by 0.24 Å.", "Formation energy, not settled: 2.33 eV with the Fermi level in mid-gap (2.55 eV at the valence-band top and 0.76 eV at the conduction-band bottom), under the conditions of growth that favour the defect most, with chemical potentials, counted from the elements at 0 K, of −1.22 eV for N and −0.37 eV for S, in equilibrium with elemental Se, solid SiS₂ from the Materials Project, solid SiSe₂ (structure by analogy) and solid Si₃N₄ from the Materials Project. These energies put the crystal 15 meV per atom above its competing phases of other formulas, which is within the functional's error, so it is taken as level with them, which narrows the chemical potentials' range or fixes them.", "At a charge of 0 the defect can capture an electron from the conduction-band bottom, which frees 1.80 eV. Its luminescence isn't settled, since its levels aren't, so these numbers are only for information. The atoms then move, by 3.5 amu^½ Å in mass-weighted distance, and give 0.76 eV to phonons, so the emission peaks at 1.04 eV. Of that relaxation, 0.09 eV is the correction for the cell's size, mostly for the ions' polarisation beyond it. The motion and its forces are only those within the cell. By the forces that set off that motion, the phonons' mean energy is 55 meV, and so the Huang–Rhys factor is 14. That makes the band 0.48 eV wide at half its height in the cold, and 0.54 eV at 300 K. The two states' parabolas cross 0.36 eV up, which is the classical barrier to capture without light. Any error in HSE06's gap passes into these energies.", "At a charge of +1 at least one starting structure didn't settle, or rearranged the whole cell, and is left out.", "These further numbers aren't settled. A state at a charge of +1 isn't counted, since the whole cell rearranged. If it is counted, then by r²SCAN+rVV10's own states, at +1, 0 and −1, without the trapped one, (+1/0) lies 0.24 eV above the valence-band top."]}, "run_times": {"this_property": ["Our DFT code, r²SCAN single point, 2 runs (6 atoms): 7 s (60 k-points) and 10 s (245 k-points) on 4 vCPUs (AMD EPYC).", "Our DFT code, r²SCAN single point with band energies, 4 runs (6 atoms): from 6 s (60 k-points, bands at 15 k-points) to 10 s (60 k-points, bands at 118 k-points) on 4 vCPUs (AMD EPYC), summing to 30 s.", "Our DFT code, HSE06 single point with band energies, 2 runs (6 atoms, 60 k-points): 33 s (bands at 3 k-points) and 37 s (bands at 1 k-point) on 16 vCPUs (AMD EPYC).", "Our DFT code, r²SCAN DFPT Γ-point phonons, permittivity and Born charges with their ground state (6 atoms, 120 k-points, further k-points of its own for the field's response): 21 s on 16 vCPUs (AMD EPYC).", "pydefect, finite-size charge corrections, 16 runs: 2 to 3 s each on 4 vCPUs, summing to 42 s.", "Its runs, timed or not, include those on the perfect crystal, and any on an element, but not those behind its hull of competing phases."]}}